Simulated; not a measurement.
{"formula": "La3Ir0.5Nb0.5O7", "space_group": "Cmcm", "property": "random alloy", "of": {"alloy": "La3Ir1-xNbxO7", "x": 0.5}, "method": {"name": "r²SCAN on a special quasirandom cell of 88 atoms, at 0 K and without the entropy of mixing; the gap is HSE06's without spin–orbit coupling, from that cell's highest filled level to its lowest empty one", "program": "The DFT code, and icet 4.0 for the arrangement", "known_error": "In our one test on a magnet of a 4d or 5d metal HSE06's gap was about 2 eV wider than the measured one, and in 44 magnetic insulators of 3d metals it missed by 0.7 eV on average."}, "notes": ["The gap is that of one small arrangement, whose outermost levels may lie on a few atoms, so it can differ in a larger cell.", "In our tests two codes' mixing energies differed by up to 1.3 meV per atom, which here would be 0.06 eV in the interaction parameter.", "Without a U, r²SCAN's gap in a compound with moments on an open d shell can be several times too narrow, or missing.", "HSE06 can hold up the moments of an open d shell, and open a false gap in a compound that is really a metal, or make a real gap far too wide.", "r²SCAN can choose the wrong magnetic order for an end member, or give one to a crystal that really has none.", "Spin–orbit coupling is left out, though it is strong on Ir, and can change or remove the moments, and with them the order and any gap.", "The cell holds only 4 Ir atoms, so it is a rough stand-in for a random alloy.", "The distances are means over each shared site's 6 nearest atoms.", "The formation energy is relative to double hcp La, fcc Ir, bcc Nb and O₂ molecules."], "structure": {"cell": {"a": 11.177, "b": 7.568, "c": 7.708}, "sites": [["La", "4a", 0, 0, 0], ["La", "8g", 0.2234, 0.3065, 0.25], [{"Ir": 0.5, "Nb": 0.5}, "4b", 0, 0.5, 0], ["O", "4c", 0, 0.426, 0.25], ["O", "8g", 0.131, 0.0279, 0.25], ["O", "16h", 0.1246, 0.3189, 0.5378]], "relaxed_in": "r²SCAN", "starting_structure": "one between the relaxed La3IrO7 and La3NbO7, both begun in the structure of La3IrO7, which is a calculated one from the Materials Project"}, "values": {"band_gap_eV": 1.66, "mixing_energy_meV_per_atom": -0.2, "interaction_parameter_eV_per_shared_site": -0.008, "formation_energy_eV_per_atom": -3.218, "net_spin_moment_μB_per_atom": 0.0, "mean_sizes_of_spin_moments_in_atomic_spheres_μB": {"Ir": 0.8}, "density_g_per_cm3": 6.84, "volume_Å3_per_atom": 14.82, "volume_above_vegards_law_percent": 0.5, "mean_nearest_neighbour_distances_Å": {"Ir–O": 1.98, "Nb–O": 2.0}}, "ground_state": {"method": "r²SCAN", "program": "dft", "energy_above_hull_meV_per_atom": 0}, "notes_on_the_results": {"notes": ["By a learned potential, La3IrO7 would distort in this structure and gain 2 meV per atom. Its energy and volume leave that out, while the alloy's cell was free to distort, so the mixing energy may be too low, and the departure from Vegard's law may be the distortion's.", "By a learned potential, La3NbO7 would distort in this structure and gain 4 meV per atom. Its energy and volume leave that out, while the alloy's cell was free to distort, so the mixing energy may be too low, and the departure from Vegard's law may be the distortion's.", "The cell's spins were started in the antiferromagnetic order that was found for La3IrO7. No other start was tried, so a lower state may exist, and a real alloy's spins may be disordered. The mixing energy is taken from each end member's own lowest state, which for La3NbO7 has no moments.", "The search for the arrangement kept half of the Nb atoms on the sites of each direction of spin, as a random alloy has them on average. The cell is partly ordered, since its pairs' correlations miss a random alloy's by up to 1.00, so its mixing energy may differ from a random alloy's.", "The structure is the supercell's average, in La3IrO7's symmetry, and the atoms lie up to 0.36 Å from its sites. A learned potential took the relaxation's first steps, and DFT finished it."]}, "run_times": {"this_property": ["r²SCAN single point, 2 runs (22 atoms): 17 s (96 k-points, light settings) and 27 s (36 k-points, spin-polarised) on 4 vCPUs (AMD EPYC).", "r²SCAN single point, 17 runs (spin-polarised): from 9 s (22 atoms, 96 k-points, light settings) to 8.3 min (88 atoms, 45 k-points) on 16 vCPUs, summing to 15 min.", "r²SCAN relaxation, 3 runs (spin-polarised): from 24 s (44 atoms, 36 k-points, 4 steps) to 27 min (88 atoms, 18 k-points, 7 steps) on 16 vCPUs, summing to 28 min.", "r²SCAN single point with band energies, 6 runs (spin-polarised): from 72 s (44 atoms, 160 k-points, bands at 17 k-points) to 19 min (88 atoms, 45 k-points, bands at 30 k-points) on 16 vCPUs, summing to 55 min.", "r²SCAN single point with band energies (44 atoms, 24 k-points, bands at 12 k-points, spin-polarised): 88 s on 4 vCPUs (Intel Xeon Platinum 8488C).", "r²SCAN+SOC single point with band energies (44 atoms, 24 k-points, bands at 12 k-points): 11 min on 16 vCPUs (AMD EPYC).", "The learned potential PET-MAD, first guess at the structure, which DFT may not use (22 atoms): 14 s on 4 vCPUs (Intel Xeon).", "r²SCAN single point, 3 runs (22 atoms): from 24 s (128 k-points) to 27 s (36 k-points, spin-polarised) on 4 vCPUs (Intel Xeon), summing to 77 s.", "r²SCAN relaxation (22 atoms, 36 k-points, 5 steps): 8 s on 16 vCPUs (Intel Xeon).", "r²SCAN relaxation (22 atoms, 16 k-points, 5 steps): 14 s on 4 vCPUs (Intel Xeon).", "r²SCAN single point with band energies, 2 runs (22 atoms, 36 k-points): 12 s (bands at 26 k-points) and 19 s (bands at 55 k-points) on 16 vCPUs (Intel Xeon).", "The learned potential PET-OMat, relaxations of the shaken end members, with the choice of their supercell (88 atoms): 1.9 min on 4 vCPUs (AMD EPYC).", "icet and the learned potential PET-OMat, search for a special quasirandom structure, and its relaxation to start DFT from, 2 runs (88 atoms): 78 s each on 4 vCPUs (AMD EPYC).", "r²SCAN relaxation, unconverged (88 atoms, 18 k-points, spin-polarised, 6 steps): 8.4 min on 16 vCPUs (Intel Xeon).", "HSE06 single point with band energies (88 atoms, 6 k-points, bands at 1 k-point, spin-polarised): 4.5 min on 32 vCPUs (Intel Xeon).", "Together these used 34 vCPU-hours.", "Of these, the runs added for a random alloy's supercell (methods run: r²SCAN, a learned potential, HSE06) used 31 vCPU-hours.", "A calculation may also rest on runs that weren't added for it.", "Its runs, timed or not, include those on its pure end members."]}}